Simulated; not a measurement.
{"formula": "GaCl2F", "space_group": "Pnna", "property": "Bader charges", "method": {"name": "r²SCAN+rVV10, with Bader's analysis of the density", "program": "our DFT code", "known_error": "In our tests on over 100 crystals, our DFT code's and VASP's mean charges of an element differed by 0.01 e in the median, and by about 0.3 e at most, in perchlorates, where our DFT code's match a calculation with all the electrons."}, "notes": ["A Bader charge is not an oxidation state: in a salt it's usually smaller, and in an alloy it also counts how the atoms share the space.", "Our own script averages the atoms' charges, and gives any maximum of the density on a bond between two like atoms of a non-metal or metalloid to those atoms.", "The remaining notes are on the crystal's structure and ground state.", "The gap of a halide in r²SCAN+rVV10 is typically 25 to 35% too narrow, by our tests."], "values": {"mean_charges_e": {"Ga": 1.84, "Cl": -0.54, "F": -0.76}, "mean_basin_volumes_Å3": {"Ga": 10.4, "Cl": 33.9, "F": 14.9}}, "structure": {"cell": {"a": 5.857, "b": 4.535, "c": 14.476}, "sites": [["Ga", "4c", 0.25, 0, 0.1602], ["Cl", "8e", -0.0123, 0.2495, 0.0994], ["F", "4d", 0.3807, 0.25, 0.25]], "relaxed_in": "r²SCAN+rVV10", "starting_structure": "a calculated one from the Alexandria database"}, "ground_state": {"method": "r²SCAN+rVV10", "program": "our DFT code", "energy_above_hull_meV_per_atom": 57, "magnetic_order": "none"}, "notes_on_the_results": {"notes": ["The basins leave out 3% of the cell, where the density is under 0.001 electrons per bohr³."]}, "run_times": {"this_property": ["Our DFT code, r²SCAN+rVV10 single point with Bader charges (16 atoms, 100 k-points): 45 s on 4 vCPUs (Intel Xeon)."]}}